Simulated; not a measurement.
{"material": "amorphous Nb₀.₉Mg₀.₁O₁.₄₃N₀.₆₁ on GaN", "family": "amorphous insulators on GaN and silicon carbide", "design": {"channel": "GaN", "host": "Nb", "guest": "Mg", "share": 0.1, "nitrogen": 0.3}, "what": "one periodic stack of amorphous Nb₀.₉Mg₀.₁O₁.₄₃N₀.₆₁ and GaN(0001), with two interfaces", "formula": "Ga120Mg4Nb33H18N145O58", "method": "Quenched from the melt with the learned potential PET-MAD, and partly relaxed in r²SCAN with the channel's inner planes held. The barriers use this stack's line-up, HSE06 edges for the channel, and dielectric-dependent PBE0 edges for the vibrating glass. The channel is two mirrored halves, whose backs are capped with hydrogen and face each other across a gap.", "check_against_measurements": {"summary": "Barriers for holes were compared with 18 photoemission values from three groups, mostly of simple oxides on GaN. A change of insulator within one group's values was 0.63 eV off, against 1.03 eV for predicting no change, but among the metal oxides alone it was hardly better than predicting no change. Barriers for electrons failed the same check (1.6 eV off, no better than no change), and oxynitrides, the interface's own dipole and the other properties are unchecked.", "properties": {"barrier for holes": {"bar": "missed, with an error in a change of 0.63 eV, where 0.5 was allowed and predicting no change gives 1.03", "least_change_taken_as_resolved": "0.65 eV"}}, "failed": {"barrier for electrons": "an error in a change of 1.63 eV, against a bar of 0.50 and 1.60 for predicting no change"}}, "known_limit": "Against 12 measured cases on GaN and SiC, ten of this method's conduction edges were within about 0.8 eV, as often high as low. MgO's was about 3 eV too low, and that of an oxide of Al and Ti 1.5 eV too high. So a change in the barrier for electrons between insulators was no better than predicting none.", "caveats": ["By our own rule, a cell is partly crystallised if its cations' strongest Bragg peak is over half a perfect crystal's. Glassy ones have 0.15 to 0.4 of it, and some lie between.", "The hybrid's gaps of these glasses can miss those of real films by about 2 eV either way. Silica's is 9.9 eV against a measured 8.9 (Afanas'ev and Stesmans, 2000), and MgO's barriers on GaN are 2.3 eV for holes and 0.1 for electrons, against a measured 1.2 and 2.8 (Supardan and colleagues, 2019)."], "quench_ps": 13.8, "partly_crystallised": false, "strongest_bragg_peak_of_the_cations": 0.246, "barriers_ev": {"electrons": 0.054, "holes": 0.077}, "r2scan_gap_at_one_k_point_ev": 2.4, "largest_force_left_ev_angstrom": 0.066, "structure_from_learned_potential": {"lattice_angstrom": [[9.567, 5.524, 0.0], [-9.567, 5.524, 0.0], [0.0, 0.0, 46.725]], "sites_fractional": [["Ga", 0.0019, 0.4985, 0.6026], ["Ga", 0.1691, 0.8335, 0.6006], ["Ga", 0.9986, 0.9985, 0.5993], ["Ga", 0.1673, 0.3332, 0.601], ["Ga", 0.333, 0.6644, 0.5999], ["Ga", 0.3307, 0.166, 0.5997], ["Ga", 0.5027, 0.4982, 0.6001], ["Ga", 0.665, 0.8289, 0.5989], ["Ga", 0.5024, 0.999, 0.596], ["Ga", 0.6682, 0.3302, 0.6001], ["Ga", 0.8368, 0.6619, 0.6017], ["Ga", 0.8315, 0.1627, 0.5995], ["N", 0.1645, 0.664, 0.5868], ["N", 0.3338, 0.0016, 0.586], ["N", 0.1635, 0.1663, 0.5863], ["N", 0.3356, 0.4987, 0.5867], ["N", 0.4995, 0.8284, 0.5853], ["N", 0.5017, 0.331, 0.5867], ["N", 0.6704, 0.6633, 0.5873], ["N", 0.8313, 0.9967, 0.5857], ["N", 0.6689, 0.1665, 0.5852], ["N", 0.8362, 0.4972, 0.5868], ["N", 0.0005, 0.831, 0.5872], ["N", 0.9999, 0.3319, 0.5879], ["Ga", 0.1657, 0.666, 0.5452], ["Ga", 0.3325, 0.0002, 0.5444], ["Ga", 0.166, 0.1669, 0.5448], ["Ga", 0.3336, 0.4998, 0.545], ["Ga", 0.4998, 0.8319, 0.5441], ["Ga", 0.5005, 0.3329, 0.545], ["Ga", 0.6676, 0.6659, 0.5451], ["Ga", 0.8332, 0.9998, 0.5445], ["Ga", 0.6677, 0.1676, 0.5441], ["Ga", 0.8344, 0.4999, 0.5453], ["Ga", 0.9999, 0.8326, 0.5452], ["Ga", 0.0003, 0.3338, 0.5455], ["N", 0.0, 0.5, 0.5312], ["N", 0.1667, 0.8333, 0.5312], ["N", 0.0, 0.0, 0.5312], ["N", 0.1667, 0.3333, 0.5312], ["N", 0.3333, 0.6667, 0.5312], ["N", 0.3333, 0.1667, 0.5312], ["N", 0.5, 0.5, 0.5312], ["N", 0.6667, 0.8333, 0.5312], ["N", 0.5, 0.0, 0.5312], ["N", 0.6667, 0.3333, 0.5312], ["N", 0.8333, 0.6667, 0.5312], ["N", 0.8333, 0.1667, 0.5312], ["Ga", 0.0, 0.5, 0.4893], ["Ga", 0.1667, 0.8333, 0.4893], ["Ga", 0.0, 0.0, 0.4893], ["Ga", 0.1667, 0.3333, 0.4893], ["Ga", 0.3333, 0.6667, 0.4893], ["Ga", 0.3333, 0.1667, 0.4893], ["Ga", 0.5, 0.5, 0.4893], ["Ga", 0.6667, 0.8333, 0.4893], ["Ga", 0.5, 0.0, 0.4893], ["Ga", 0.6667, 0.3333, 0.4893], ["Ga", 0.8333, 0.6667, 0.4893], ["Ga", 0.8333, 0.1667, 0.4893], ["N", 0.1667, 0.6667, 0.4756], ["N", 0.3333, 1.0, 0.4756], ["N", 0.1667, 0.1667, 0.4756], ["N", 0.3333, 0.5, 0.4756], ["N", 0.5, 0.8333, 0.4756], ["N", 0.5, 0.3333, 0.4756], ["N", 0.6667, 0.6667, 0.4756], ["N", 0.8333, 1.0, 0.4756], ["N", 0.6667, 0.1667, 0.4756], ["N", 0.8333, 0.5, 0.4756], ["N", 0.0, 0.8333, 0.4756], ["N", 1.0, 0.3333, 0.4756], ["Ga", 0.1667, 0.6667, 0.4337], ["Ga", 0.3333, 1.0, 0.4337], ["Ga", 0.1667, 0.1667, 0.4337], ["Ga", 0.3333, 0.5, 0.4337], ["Ga", 0.5, 0.8333, 0.4337], ["Ga", 0.5, 0.3333, 0.4337], ["Ga", 0.6667, 0.6667, 0.4337], ["Ga", 0.8333, 1.0, 0.4337], ["Ga", 0.6667, 0.1667, 0.4337], ["Ga", 0.8333, 0.5, 0.4337], ["Ga", 0.0, 0.8333, 0.4337], ["Ga", 1.0, 0.3333, 0.4337], ["N", 0.0, 0.5, 0.42], ["N", 0.1667, 0.8333, 0.42], ["N", 0.0, 0.0, 0.42], ["N", 0.1667, 0.3333, 0.42], ["N", 0.3333, 0.6667, 0.42], ["N", 0.3333, 0.1667, 0.42], ["N", 0.5, 0.5, 0.42], ["N", 0.6667, 0.8333, 0.42], ["N", 0.5, 0.0, 0.42], ["N", 0.6667, 0.3333, 0.42], ["N", 0.8333, 0.6667, 0.42], ["N", 0.8333, 0.1667, 0.42], ["Ga", 0.0, 0.5, 0.3781], ["Ga", 0.1667, 0.8333, 0.3781], ["Ga", 0.0, 0.0, 0.3781], ["Ga", 0.1667, 0.3333, 0.3781], ["Ga", 0.3333, 0.6667, 0.3781], ["Ga", 0.3333, 0.1667, 0.3781], ["Ga", 0.5, 0.5, 0.3781], ["Ga", 0.6667, 0.8333, 0.3781], ["Ga", 0.5, 0.0, 0.3781], ["Ga", 0.6667, 0.3333, 0.3781], ["Ga", 0.8333, 0.6667, 0.3781], ["Ga", 0.8333, 0.1667, 0.3781], ["N", 0.1667, 0.6667, 0.3644], ["N", 0.3333, 1.0, 0.3644], ["N", 0.1667, 0.1667, 0.3644], ["N", 0.3333, 0.5, 0.3644], ["N", 0.5, 0.8333, 0.3644], ["N", 0.5, 0.3333, 0.3644], ["N", 0.6667, 0.6667, 0.3644], ["N", 0.8333, 1.0, 0.3644], ["N", 0.6667, 0.1667, 0.3644], ["N", 0.8333, 0.5, 0.3644], ["N", 0.0, 0.8333, 0.3644], ["N", 1.0, 0.3333, 0.3644], ["H", 0.3333, 1.0, 0.3426], ["H", 0.1667, 0.1667, 0.3426], ["H", 0.3333, 0.5, 0.3426], ["H", 0.5, 0.8333, 0.3426], ["H", 0.6667, 0.6667, 0.3426], ["H", 0.6667, 0.1667, 0.3426], ["H", 0.8333, 0.5, 0.3426], ["H", 0.0, 0.8333, 0.3426], ["H", 1.0, 0.3333, 0.3426], ["Ga", 0.0033, 0.5023, 0.0022], ["Ga", 0.1715, 0.8366, 0.0012], ["Ga", 0.9973, 0.9974, 0.0003], ["Ga", 0.1679, 0.3339, 0.0008], ["Ga", 0.3358, 0.6698, 0.0008], ["Ga", 0.3337, 0.1697, 0.996], ["Ga", 0.5039, 0.5044, 0.9988], ["Ga", 0.6667, 0.8346, 0.0005], ["Ga", 0.5024, 0.0031, 0.0002], ["Ga", 0.6675, 0.3372, 0.0022], ["Ga", 0.8377, 0.673, 0.9989], ["Ga", 0.8343, 0.167, 0.0027], ["N", 0.1699, 0.6686, 0.015], ["N", 0.3367, 0.0073, 0.0129], ["N", 0.1668, 0.1651, 0.0125], ["N", 0.3364, 0.5014, 0.0137], ["N", 0.5014, 0.8359, 0.0144], ["N", 0.4962, 0.334, 0.0128], ["N", 0.6706, 0.6695, 0.0136], ["N", 0.8334, 0.9987, 0.0147], ["N", 0.6674, 0.1703, 0.0143], ["N", 0.8372, 0.5054, 0.0139], ["N", 0.0032, 0.8352, 0.014], ["N", 0.0009, 0.3344, 0.0145], ["Ga", 0.1676, 0.6672, 0.0562], ["Ga", 0.3341, 0.002, 0.055], ["Ga", 0.1674, 0.1661, 0.0549], ["Ga", 0.3344, 0.5004, 0.0554], ["Ga", 0.5003, 0.8336, 0.0558], ["Ga", 0.498, 0.333, 0.055], ["Ga", 0.6672, 0.6668, 0.0553], ["Ga", 0.8334, 0.9991, 0.0561], ["Ga", 0.6663, 0.1668, 0.056], ["Ga", 0.8341, 0.5014, 0.0557], ["Ga", 0.0001, 0.8332, 0.0556], ["Ga", 0.0005, 0.3336, 0.0562], ["N", 0.0, 0.5, 0.0693], ["N", 0.1667, 0.8333, 0.0693], ["N", 0.0, 0.0, 0.0693], ["N", 0.1667, 0.3333, 0.0693], ["N", 0.3333, 0.6667, 0.0693], ["N", 0.3333, 0.1667, 0.0693], ["N", 0.5, 0.5, 0.0693], ["N", 0.6667, 0.8333, 0.0693], ["N", 0.5, 0.0, 0.0693], ["N", 0.6667, 0.3333, 0.0693], ["N", 0.8333, 0.6667, 0.0693], ["N", 0.8333, 0.1667, 0.0693], ["Ga", 0.0, 0.5, 0.1112], ["Ga", 0.1667, 0.8333, 0.1112], ["Ga", 0.0, 0.0, 0.1112], ["Ga", 0.1667, 0.3333, 0.1112], ["Ga", 0.3333, 0.6667, 0.1112], ["Ga", 0.3333, 0.1667, 0.1112], ["Ga", 0.5, 0.5, 0.1112], ["Ga", 0.6667, 0.8333, 0.1112], ["Ga", 0.5, 0.0, 0.1112], ["Ga", 0.6667, 0.3333, 0.1112], ["Ga", 0.8333, 0.6667, 0.1112], ["Ga", 0.8333, 0.1667, 0.1112], ["N", 0.1667, 0.6667, 0.1249], ["N", 0.3333, 1.0, 0.1249], ["N", 0.1667, 0.1667, 0.1249], ["N", 0.3333, 0.5, 0.1249], ["N", 0.5, 0.8333, 0.1249], ["N", 0.5, 0.3333, 0.1249], ["N", 0.6667, 0.6667, 0.1249], ["N", 0.8333, 1.0, 0.1249], ["N", 0.6667, 0.1667, 0.1249], ["N", 0.8333, 0.5, 0.1249], ["N", 0.0, 0.8333, 0.1249], ["N", 1.0, 0.3333, 0.1249], ["Ga", 0.1667, 0.6667, 0.1668], ["Ga", 0.3333, 1.0, 0.1668], ["Ga", 0.1667, 0.1667, 0.1668], ["Ga", 0.3333, 0.5, 0.1668], ["Ga", 0.5, 0.8333, 0.1668], ["Ga", 0.5, 0.3333, 0.1668], ["Ga", 0.6667, 0.6667, 0.1668], ["Ga", 0.8333, 1.0, 0.1668], ["Ga", 0.6667, 0.1667, 0.1668], ["Ga", 0.8333, 0.5, 0.1668], ["Ga", 0.0, 0.8333, 0.1668], ["Ga", 1.0, 0.3333, 0.1668], ["N", 0.0, 0.5, 0.1805], ["N", 0.1667, 0.8333, 0.1805], ["N", 0.0, 0.0, 0.1805], ["N", 0.1667, 0.3333, 0.1805], ["N", 0.3333, 0.6667, 0.1805], ["N", 0.3333, 0.1667, 0.1805], ["N", 0.5, 0.5, 0.1805], ["N", 0.6667, 0.8333, 0.1805], ["N", 0.5, 0.0, 0.1805], ["N", 0.6667, 0.3333, 0.1805], ["N", 0.8333, 0.6667, 0.1805], ["N", 0.8333, 0.1667, 0.1805], ["Ga", 0.0, 0.5, 0.2223], ["Ga", 0.1667, 0.8333, 0.2223], ["Ga", 0.0, 0.0, 0.2223], ["Ga", 0.1667, 0.3333, 0.2223], ["Ga", 0.3333, 0.6667, 0.2223], ["Ga", 0.3333, 0.1667, 0.2223], ["Ga", 0.5, 0.5, 0.2223], ["Ga", 0.6667, 0.8333, 0.2223], ["Ga", 0.5, 0.0, 0.2223], ["Ga", 0.6667, 0.3333, 0.2223], ["Ga", 0.8333, 0.6667, 0.2223], ["Ga", 0.8333, 0.1667, 0.2223], ["N", 0.1667, 0.6667, 0.236], ["N", 0.3333, 1.0, 0.236], ["N", 0.1667, 0.1667, 0.236], ["N", 0.3333, 0.5, 0.236], ["N", 0.5, 0.8333, 0.236], ["N", 0.5, 0.3333, 0.236], ["N", 0.6667, 0.6667, 0.236], ["N", 0.8333, 1.0, 0.236], ["N", 0.6667, 0.1667, 0.236], ["N", 0.8333, 0.5, 0.236], ["N", 0.0, 0.8333, 0.236], ["N", 1.0, 0.3333, 0.236], ["H", 0.3333, 1.0, 0.2579], ["H", 0.1667, 0.1667, 0.2579], ["H", 0.3333, 0.5, 0.2579], ["H", 0.5, 0.8333, 0.2579], ["H", 0.6667, 0.6667, 0.2579], ["H", 0.6667, 0.1667, 0.2579], ["H", 0.8333, 0.5, 0.2579], ["H", 0.0, 0.8333, 0.2579], ["H", 1.0, 0.3333, 0.2579], ["Nb", 0.7782, 0.0213, 0.8442], ["Nb", 0.1188, 0.6827, 0.7145], ["Nb", 0.787, 0.5051, 0.8407], ["O", 0.3201, 0.1819, 0.9549], ["O", 0.982, 0.9873, 0.9602], ["Nb", 0.8261, 0.471, 0.6628], ["O", 0.3435, 0.0099, 0.9146], ["O", 0.8693, 0.3048, 0.7506], ["Nb", 0.5986, 0.4, 0.7242], ["N", 0.9843, 0.5329, 0.8581], ["O", 0.8858, 0.5446, 0.803], ["O", 0.455, 0.0431, 0.6832], ["O", 0.1781, 0.6003, 0.8017], ["O", 0.9618, 0.8581, 0.7466], ["O", 0.2607, 0.887, 0.7262], ["O", 0.0297, 0.519, 0.9616], ["O", 0.1413, 0.3866, 0.8447], ["N", 0.7164, 0.0257, 0.687], ["O", 0.6674, 0.3766, 0.9639], ["O", 0.7069, 0.0284, 0.7418], ["N", 0.1799, 0.8196, 0.961], ["Nb", 0.3569, 0.3498, 0.6612], ["O", 0.761, 0.6923, 0.7861], ["O", 0.1421, 0.9375, 0.8634], ["O", 0.1544, 0.0051, 0.6896], ["O", 0.8666, 0.209, 0.8675], ["O", 0.501, 0.483, 0.64], ["O", 0.1881, 0.3668, 0.6407], ["O", 0.713, 0.4923, 0.6925], ["O", 0.8608, 0.6401, 0.641], ["O", 0.4325, 0.1741, 0.8725], ["Nb", 0.1993, 0.5274, 0.666], ["Nb", 0.6795, 0.0237, 0.9377], ["N", 0.0986, 0.828, 0.7991], ["Nb", 0.3461, 0.856, 0.6568], ["N", 0.4929, 0.8332, 0.9132], ["Nb", 0.1743, 0.4878, 0.9415], ["Nb", 0.7533, 0.3345, 0.7824], ["O", 0.5141, 0.9913, 0.6353], ["Nb", 0.9488, 0.719, 0.776], ["O", 0.4248, 0.8944, 0.7955], ["Nb", 0.0836, 0.7345, 0.8745], ["N", 0.6984, 0.3267, 0.6403], ["O", 0.0585, 0.3993, 0.9065], ["Mg", 0.4677, 0.8217, 0.8676], ["N", 0.7255, 0.3519, 0.8697], ["Mg", 0.2288, 0.4217, 0.883], ["N", 0.1541, 0.3358, 0.9604], ["N", 0.3415, 0.6657, 0.9597], ["N", 0.7214, 0.4457, 0.7547], ["Mg", 0.1281, 0.1588, 0.9393], ["O", 0.8121, 0.1341, 0.9641], ["O", 0.2741, 0.2469, 0.8426], ["Nb", 0.2454, 0.7911, 0.811], ["Mg", 0.0186, 0.8467, 0.6616], ["Nb", 0.351, 0.8694, 0.9352], ["N", 0.1584, 0.6978, 0.909], ["Nb", 0.6973, 0.6865, 0.8702], ["O", 0.9884, 0.1516, 0.7166], ["Nb", 0.5759, 0.6162, 0.7719], ["O", 0.9681, 0.054, 0.8472], ["O", 0.0091, 0.4905, 0.6442], ["N", 0.8686, 0.6952, 0.8597], ["O", 0.4997, 0.1984, 0.7332], ["N", 0.2515, 0.2413, 0.8994], ["Nb", 0.6968, 0.5117, 0.9375], ["Nb", 0.4146, 0.4418, 0.8361], ["Nb", 0.0476, 0.4573, 0.8268], ["O", 0.9889, 0.7895, 0.91], ["O", 0.0335, 0.643, 0.7512], ["Nb", 0.0356, 0.006, 0.7198], ["O", 0.0778, 0.5028, 0.7002], ["O", 0.5956, 0.0359, 0.8516], ["O", 0.8852, 0.894, 0.6892], ["O", 0.6227, 0.1462, 0.7779], ["N", 0.6888, 0.686, 0.9125], ["Nb", 0.659, 0.1365, 0.6667], ["O", 0.5508, 0.3822, 0.9122], ["N", 0.6362, 0.3235, 0.8171], ["O", 0.3084, 0.1964, 0.6376], ["O", 0.025, 0.0248, 0.9048], ["O", 0.8971, 0.3155, 0.8077], ["N", 0.6678, 0.836, 0.8567], ["O", 0.6562, 0.8354, 0.9603], ["O", 0.5391, 0.5423, 0.9594], ["Nb", 0.8079, 0.9594, 0.6602], ["N", 0.3213, 0.6765, 0.6399], ["Nb", 0.8777, 0.8656, 0.928], ["O", 0.8479, 0.497, 0.9187], ["Nb", 0.1307, 0.0938, 0.8676], ["O", 0.2867, 0.7273, 0.69], ["N", 0.8543, 0.6909, 0.9572], ["Nb", 0.0261, 0.6805, 0.94], ["O", 0.7867, 0.9677, 0.915], ["O", 0.4153, 0.2841, 0.6927], ["N", 0.7808, 0.2884, 0.6916], ["O", 0.3981, 0.5684, 0.8593], ["O", 0.0035, 0.7023, 0.6909], ["Nb", 0.3368, 0.0718, 0.7135], ["Nb", 0.6133, 0.965, 0.778], ["O", 0.2127, 0.1108, 0.7375], ["Nb", 0.8343, 0.1865, 0.7205], ["N", 0.1957, 0.8562, 0.6409], ["Nb", 0.5787, 0.2, 0.8502], ["N", 0.7491, 0.0015, 0.8043], ["O", 0.8074, 0.1264, 0.6387], ["O", 0.5512, 0.7681, 0.7664], ["N", 0.2593, 0.7854, 0.8512], ["N", 0.5052, 0.9901, 0.9596], ["O", 0.5272, 0.5171, 0.7361], ["N", 0.6048, 0.508, 0.85], ["N", 0.4408, 0.5, 0.7977], ["O", 0.9734, 0.9824, 0.6385], ["Nb", 0.3876, 0.2079, 0.9143], ["O", 0.3065, 0.4679, 0.6857], ["Nb", 0.8628, 0.3324, 0.8934], ["Nb", 0.4972, 0.6791, 0.9352], ["O", 0.7208, 0.1893, 0.9155], ["O", 0.6711, 0.8202, 0.639], ["O", 0.3401, 0.5271, 0.9159]]}, "structure_after_r2scan": {"lattice_angstrom": [[9.567, 5.524, 0.0], [-9.567, 5.524, 0.0], [0.0, 0.0, 46.725]], "sites_fractional": [["Ga", 0.0009, 0.4981, 0.6022], ["Ga", 0.168, 0.8337, 0.6011], ["Ga", 0.997, 0.9983, 0.5996], ["Ga", 0.166, 0.3332, 0.6009], ["Ga", 0.3319, 0.6642, 0.6003], ["Ga", 0.3297, 0.1662, 0.6], ["Ga", 0.501, 0.4979, 0.6002], ["Ga", 0.6642, 0.8281, 0.5993], ["Ga", 0.5012, 0.9983, 0.5966], ["Ga", 0.6673, 0.33, 0.6004], ["Ga", 0.8358, 0.6611, 0.6022], ["Ga", 0.8306, 0.162, 0.5998], ["N", 0.1639, 0.6646, 0.5869], ["N", 0.3333, 0.0017, 0.5862], ["N", 0.1625, 0.1659, 0.5864], ["N", 0.3345, 0.4987, 0.5867], ["N", 0.4991, 0.8283, 0.5856], ["N", 0.5008, 0.3312, 0.5869], ["N", 0.6696, 0.6628, 0.5876], ["N", 0.8298, 0.9961, 0.5859], ["N", 0.6679, 0.1659, 0.5856], ["N", 0.8352, 0.4969, 0.5869], ["N", 0.9992, 0.8308, 0.5875], ["N", 0.9983, 0.3309, 0.5877], ["Ga", 0.1658, 0.6662, 0.5453], ["Ga", 0.3325, 0.0003, 0.5446], ["Ga", 0.1659, 0.1669, 0.5449], ["Ga", 0.3335, 0.4999, 0.5451], ["Ga", 0.4997, 0.8319, 0.5443], ["Ga", 0.5004, 0.333, 0.5451], ["Ga", 0.6676, 0.6659, 0.5453], ["Ga", 0.833, 0.9997, 0.5446], ["Ga", 0.6675, 0.1675, 0.5443], ["Ga", 0.8342, 0.5, 0.5454], ["Ga", 0.9997, 0.8325, 0.5455], ["Ga", 1.0, 0.3336, 0.5454], ["N", 0.0, 0.5, 0.5312], ["N", 0.1667, 0.8333, 0.5312], ["N", 0.0, 0.0, 0.5312], ["N", 0.1667, 0.3333, 0.5312], ["N", 0.3333, 0.6667, 0.5312], ["N", 0.3333, 0.1667, 0.5312], ["N", 0.5, 0.5, 0.5312], ["N", 0.6667, 0.8333, 0.5312], ["N", 0.5, 0.0, 0.5312], ["N", 0.6667, 0.3333, 0.5312], ["N", 0.8333, 0.6667, 0.5312], ["N", 0.8333, 0.1667, 0.5312], ["Ga", 0.0, 0.5, 0.4893], ["Ga", 0.1667, 0.8333, 0.4893], ["Ga", 0.0, 0.0, 0.4893], ["Ga", 0.1667, 0.3333, 0.4893], ["Ga", 0.3333, 0.6667, 0.4893], ["Ga", 0.3333, 0.1667, 0.4893], ["Ga", 0.5, 0.5, 0.4893], ["Ga", 0.6667, 0.8333, 0.4893], ["Ga", 0.5, 0.0, 0.4893], ["Ga", 0.6667, 0.3333, 0.4893], ["Ga", 0.8333, 0.6667, 0.4893], ["Ga", 0.8333, 0.1667, 0.4893], ["N", 0.1667, 0.6667, 0.4756], ["N", 0.3333, 1.0, 0.4756], ["N", 0.1667, 0.1667, 0.4756], ["N", 0.3333, 0.5, 0.4756], ["N", 0.5, 0.8333, 0.4756], ["N", 0.5, 0.3333, 0.4756], ["N", 0.6667, 0.6667, 0.4756], ["N", 0.8333, 1.0, 0.4756], ["N", 0.6667, 0.1667, 0.4756], ["N", 0.8333, 0.5, 0.4756], ["N", 0.0, 0.8333, 0.4756], ["N", 1.0, 0.3333, 0.4756], ["Ga", 0.1667, 0.6667, 0.4337], ["Ga", 0.3333, 1.0, 0.4337], ["Ga", 0.1667, 0.1667, 0.4337], ["Ga", 0.3333, 0.5, 0.4337], ["Ga", 0.5, 0.8333, 0.4337], ["Ga", 0.5, 0.3333, 0.4337], ["Ga", 0.6667, 0.6667, 0.4337], ["Ga", 0.8333, 1.0, 0.4337], ["Ga", 0.6667, 0.1667, 0.4337], ["Ga", 0.8333, 0.5, 0.4337], ["Ga", 0.0, 0.8333, 0.4337], ["Ga", 1.0, 0.3333, 0.4337], ["N", 0.0, 0.5, 0.42], ["N", 0.1667, 0.8333, 0.42], ["N", 0.0, 0.0, 0.42], ["N", 0.1667, 0.3333, 0.42], ["N", 0.3333, 0.6667, 0.42], ["N", 0.3333, 0.1667, 0.42], ["N", 0.5, 0.5, 0.42], ["N", 0.6667, 0.8333, 0.42], ["N", 0.5, 0.0, 0.42], ["N", 0.6667, 0.3333, 0.42], ["N", 0.8333, 0.6667, 0.42], ["N", 0.8333, 0.1667, 0.42], ["Ga", 0.0, 0.5, 0.3781], ["Ga", 0.1667, 0.8333, 0.3781], ["Ga", 0.0, 0.0, 0.3781], ["Ga", 0.1667, 0.3333, 0.3781], ["Ga", 0.3333, 0.6667, 0.3781], ["Ga", 0.3333, 0.1667, 0.3781], ["Ga", 0.5, 0.5, 0.3781], ["Ga", 0.6667, 0.8333, 0.3781], ["Ga", 0.5, 0.0, 0.3781], ["Ga", 0.6667, 0.3333, 0.3781], ["Ga", 0.8333, 0.6667, 0.3781], ["Ga", 0.8333, 0.1667, 0.3781], ["N", 0.1667, 0.6667, 0.3644], ["N", 0.3333, 1.0, 0.3644], ["N", 0.1667, 0.1667, 0.3644], ["N", 0.3333, 0.5, 0.3644], ["N", 0.5, 0.8333, 0.3644], ["N", 0.5, 0.3333, 0.3644], ["N", 0.6667, 0.6667, 0.3644], ["N", 0.8333, 1.0, 0.3644], ["N", 0.6667, 0.1667, 0.3644], ["N", 0.8333, 0.5, 0.3644], ["N", 0.0, 0.8333, 0.3644], ["N", 1.0, 0.3333, 0.3644], ["H", 0.3333, 1.0, 0.3426], ["H", 0.1667, 0.1667, 0.3426], ["H", 0.3333, 0.5, 0.3426], ["H", 0.5, 0.8333, 0.3426], ["H", 0.6667, 0.6667, 0.3426], ["H", 0.6667, 0.1667, 0.3426], ["H", 0.8333, 0.5, 0.3426], ["H", 0.0, 0.8333, 0.3426], ["H", 1.0, 0.3333, 0.3426], ["Ga", 0.003, 0.5023, 0.002], ["Ga", 0.1708, 0.8364, 0.0012], ["Ga", 0.9962, 0.9974, 0.0005], ["Ga", 0.1672, 0.3348, 0.0001], ["Ga", 0.3354, 0.6693, 0.0002], ["Ga", 0.3317, 0.1698, 0.9959], ["Ga", 0.5032, 0.505, 0.9985], ["Ga", 0.6654, 0.8343, 0.0002], ["Ga", 0.5011, 0.0032, 0.0004], ["Ga", 0.6666, 0.3382, 0.0019], ["Ga", 0.8374, 0.6724, 0.9989], ["Ga", 0.8331, 0.1666, 0.0026], ["N", 0.1698, 0.6684, 0.0149], ["N", 0.3357, 0.0079, 0.013], ["N", 0.1657, 0.166, 0.0125], ["N", 0.3356, 0.5014, 0.0135], ["N", 0.5004, 0.8355, 0.0144], ["N", 0.495, 0.3344, 0.0127], ["N", 0.6699, 0.6695, 0.0135], ["N", 0.832, 0.9983, 0.0147], ["N", 0.6669, 0.1712, 0.0142], ["N", 0.837, 0.5051, 0.0139], ["N", 0.0029, 0.8356, 0.0141], ["N", 0.0002, 0.3344, 0.0143], ["Ga", 0.1677, 0.6672, 0.056], ["Ga", 0.3338, 0.0021, 0.055], ["Ga", 0.1672, 0.1664, 0.0547], ["Ga", 0.3342, 0.5004, 0.0552], ["Ga", 0.5, 0.8334, 0.0557], ["Ga", 0.4977, 0.3331, 0.0548], ["Ga", 0.6671, 0.6669, 0.0552], ["Ga", 0.833, 0.9989, 0.056], ["Ga", 0.6661, 0.167, 0.0559], ["Ga", 0.8341, 0.5014, 0.0557], ["Ga", 1.0, 0.8333, 0.0556], ["Ga", 0.0005, 0.3337, 0.056], ["N", 0.0, 0.5, 0.0693], ["N", 0.1667, 0.8333, 0.0693], ["N", 0.0, 0.0, 0.0693], ["N", 0.1667, 0.3333, 0.0693], ["N", 0.3333, 0.6667, 0.0693], ["N", 0.3333, 0.1667, 0.0693], ["N", 0.5, 0.5, 0.0693], ["N", 0.6667, 0.8333, 0.0693], ["N", 0.5, 0.0, 0.0693], ["N", 0.6667, 0.3333, 0.0693], ["N", 0.8333, 0.6667, 0.0693], ["N", 0.8333, 0.1667, 0.0693], ["Ga", 0.0, 0.5, 0.1112], ["Ga", 0.1667, 0.8333, 0.1112], ["Ga", 0.0, 0.0, 0.1112], ["Ga", 0.1667, 0.3333, 0.1112], ["Ga", 0.3333, 0.6667, 0.1112], ["Ga", 0.3333, 0.1667, 0.1112], ["Ga", 0.5, 0.5, 0.1112], ["Ga", 0.6667, 0.8333, 0.1112], ["Ga", 0.5, 0.0, 0.1112], ["Ga", 0.6667, 0.3333, 0.1112], ["Ga", 0.8333, 0.6667, 0.1112], ["Ga", 0.8333, 0.1667, 0.1112], ["N", 0.1667, 0.6667, 0.1249], ["N", 0.3333, 1.0, 0.1249], ["N", 0.1667, 0.1667, 0.1249], ["N", 0.3333, 0.5, 0.1249], ["N", 0.5, 0.8333, 0.1249], ["N", 0.5, 0.3333, 0.1249], ["N", 0.6667, 0.6667, 0.1249], ["N", 0.8333, 1.0, 0.1249], ["N", 0.6667, 0.1667, 0.1249], ["N", 0.8333, 0.5, 0.1249], ["N", 0.0, 0.8333, 0.1249], ["N", 1.0, 0.3333, 0.1249], ["Ga", 0.1667, 0.6667, 0.1668], ["Ga", 0.3333, 1.0, 0.1668], ["Ga", 0.1667, 0.1667, 0.1668], ["Ga", 0.3333, 0.5, 0.1668], ["Ga", 0.5, 0.8333, 0.1668], ["Ga", 0.5, 0.3333, 0.1668], ["Ga", 0.6667, 0.6667, 0.1668], ["Ga", 0.8333, 1.0, 0.1668], ["Ga", 0.6667, 0.1667, 0.1668], ["Ga", 0.8333, 0.5, 0.1668], ["Ga", 0.0, 0.8333, 0.1668], ["Ga", 1.0, 0.3333, 0.1668], ["N", 0.0, 0.5, 0.1805], ["N", 0.1667, 0.8333, 0.1805], ["N", 0.0, 0.0, 0.1805], ["N", 0.1667, 0.3333, 0.1805], ["N", 0.3333, 0.6667, 0.1805], ["N", 0.3333, 0.1667, 0.1805], ["N", 0.5, 0.5, 0.1805], ["N", 0.6667, 0.8333, 0.1805], ["N", 0.5, 0.0, 0.1805], ["N", 0.6667, 0.3333, 0.1805], ["N", 0.8333, 0.6667, 0.1805], ["N", 0.8333, 0.1667, 0.1805], ["Ga", 0.0, 0.5, 0.2223], ["Ga", 0.1667, 0.8333, 0.2223], ["Ga", 0.0, 0.0, 0.2223], ["Ga", 0.1667, 0.3333, 0.2223], ["Ga", 0.3333, 0.6667, 0.2223], ["Ga", 0.3333, 0.1667, 0.2223], ["Ga", 0.5, 0.5, 0.2223], ["Ga", 0.6667, 0.8333, 0.2223], ["Ga", 0.5, 0.0, 0.2223], ["Ga", 0.6667, 0.3333, 0.2223], ["Ga", 0.8333, 0.6667, 0.2223], ["Ga", 0.8333, 0.1667, 0.2223], ["N", 0.1667, 0.6667, 0.236], ["N", 0.3333, 1.0, 0.236], ["N", 0.1667, 0.1667, 0.236], ["N", 0.3333, 0.5, 0.236], ["N", 0.5, 0.8333, 0.236], ["N", 0.5, 0.3333, 0.236], ["N", 0.6667, 0.6667, 0.236], ["N", 0.8333, 1.0, 0.236], ["N", 0.6667, 0.1667, 0.236], ["N", 0.8333, 0.5, 0.236], ["N", 0.0, 0.8333, 0.236], ["N", 1.0, 0.3333, 0.236], ["H", 0.3333, 1.0, 0.2579], ["H", 0.1667, 0.1667, 0.2579], ["H", 0.3333, 0.5, 0.2579], ["H", 0.5, 0.8333, 0.2579], ["H", 0.6667, 0.6667, 0.2579], ["H", 0.6667, 0.1667, 0.2579], ["H", 0.8333, 0.5, 0.2579], ["H", 0.0, 0.8333, 0.2579], ["H", 1.0, 0.3333, 0.2579], ["Nb", 0.7679, 0.0166, 0.8434], ["Nb", 0.1081, 0.6856, 0.7155], ["Nb", 0.7798, 0.5062, 0.8416], ["O", 0.3126, 0.1801, 0.9552], ["O", 0.9796, 0.9864, 0.9606], ["Nb", 0.8224, 0.4685, 0.6631], ["O", 0.3406, 0.008, 0.9146], ["O", 0.8357, 0.3068, 0.7519], ["Nb", 0.5786, 0.4043, 0.7226], ["N", 0.9773, 0.5296, 0.8584], ["O", 0.8666, 0.537, 0.803], ["O", 0.4474, 0.0433, 0.6835], ["O", 0.1579, 0.5767, 0.8024], ["O", 0.9598, 0.8637, 0.7481], ["O", 0.252, 0.8874, 0.7264], ["O", 0.0293, 0.5182, 0.9615], ["O", 0.099, 0.3536, 0.846], ["N", 0.7043, 0.0192, 0.6876], ["O", 0.6655, 0.3798, 0.964], ["O", 0.6726, 0.0319, 0.7415], ["N", 0.1779, 0.8189, 0.9613], ["Nb", 0.3475, 0.3514, 0.6607], ["O", 0.7659, 0.702, 0.7891], ["O", 0.142, 0.934, 0.8643], ["O", 0.1522, 0.0165, 0.6906], ["O", 0.8495, 0.1935, 0.8696], ["O", 0.4936, 0.4856, 0.6403], ["O", 0.1831, 0.3659, 0.6404], ["O", 0.7131, 0.4905, 0.6937], ["O", 0.8571, 0.6367, 0.6414], ["O", 0.4285, 0.1779, 0.8729], ["Nb", 0.191, 0.5302, 0.6663], ["Nb", 0.676, 0.0211, 0.9381], ["N", 0.0954, 0.817, 0.8015], ["Nb", 0.3406, 0.856, 0.6577], ["N", 0.4922, 0.8365, 0.9133], ["Nb", 0.1705, 0.4867, 0.9399], ["Nb", 0.7186, 0.3277, 0.7832], ["O", 0.5101, 0.9886, 0.6358], ["Nb", 0.943, 0.7205, 0.7779], ["O", 0.4125, 0.874, 0.7954], ["Nb", 0.0809, 0.7305, 0.8744], ["N", 0.6926, 0.3267, 0.6407], ["O", 0.0519, 0.3928, 0.9059], ["Mg", 0.4672, 0.841, 0.8681], ["N", 0.7207, 0.3443, 0.8683], ["Mg", 0.2216, 0.4085, 0.8806], ["N", 0.1528, 0.3384, 0.9597], ["N", 0.3389, 0.6628, 0.959], ["N", 0.6717, 0.4498, 0.759], ["Mg", 0.1198, 0.1576, 0.9386], ["O", 0.81, 0.1317, 0.9643], ["O", 0.2606, 0.223, 0.8396], ["Nb", 0.2359, 0.7699, 0.8117], ["Mg", 0.0206, 0.8583, 0.6629], ["Nb", 0.3515, 0.8688, 0.935], ["N", 0.1554, 0.6922, 0.9095], ["Nb", 0.7071, 0.6985, 0.8701], ["O", 0.9701, 0.1491, 0.722], ["Nb", 0.5849, 0.6008, 0.7702], ["O", 0.9523, 0.0369, 0.848], ["O", 0.0054, 0.4881, 0.6432], ["N", 0.8755, 0.6998, 0.8592], ["O", 0.4934, 0.2022, 0.7327], ["N", 0.2406, 0.2353, 0.8984], ["Nb", 0.6964, 0.5107, 0.9364], ["Nb", 0.4236, 0.4089, 0.8327], ["Nb", 0.0215, 0.4375, 0.8274], ["O", 0.9854, 0.7847, 0.91], ["O", 0.0141, 0.6374, 0.7512], ["Nb", 0.0295, 0.0111, 0.7221], ["O", 0.0631, 0.5067, 0.6991], ["O", 0.5869, 0.0342, 0.8502], ["O", 0.8857, 0.9049, 0.6902], ["O", 0.6008, 0.1395, 0.7823], ["N", 0.6894, 0.6862, 0.9126], ["Nb", 0.6541, 0.1329, 0.6671], ["O", 0.5392, 0.3794, 0.9133], ["N", 0.6, 0.3314, 0.8189], ["O", 0.3076, 0.1979, 0.6379], ["O", 0.017, 0.0166, 0.9048], ["O", 0.848, 0.3023, 0.8123], ["N", 0.653, 0.8328, 0.8565], ["O", 0.652, 0.8339, 0.9602], ["O", 0.5318, 0.5432, 0.9592], ["Nb", 0.8039, 0.9612, 0.6605], ["N", 0.3185, 0.6781, 0.6403], ["Nb", 0.8763, 0.8654, 0.9281], ["O", 0.8414, 0.4926, 0.9178], ["Nb", 0.1225, 0.0859, 0.8663], ["O", 0.2755, 0.7261, 0.6902], ["N", 0.8516, 0.6853, 0.9577], ["Nb", 0.0267, 0.6818, 0.9402], ["O", 0.7837, 0.9677, 0.9153], ["O", 0.406, 0.2886, 0.6933], ["N", 0.7791, 0.2866, 0.6914], ["O", 0.3689, 0.5129, 0.8522], ["O", 0.9997, 0.7172, 0.6927], ["Nb", 0.3294, 0.0732, 0.7138], ["Nb", 0.5989, 0.9482, 0.778], ["O", 0.2078, 0.1131, 0.7389], ["Nb", 0.8166, 0.1859, 0.7224], ["N", 0.1922, 0.8582, 0.6415], ["Nb", 0.5676, 0.1981, 0.8491], ["N", 0.7433, 0.0004, 0.8032], ["O", 0.806, 0.1263, 0.6392], ["O", 0.5652, 0.7637, 0.7677], ["N", 0.2575, 0.7798, 0.8519], ["N", 0.501, 0.9872, 0.9603], ["O", 0.5131, 0.526, 0.7317], ["N", 0.6084, 0.5195, 0.854], ["N", 0.4501, 0.4838, 0.7953], ["O", 0.9697, 0.9839, 0.6387], ["Nb", 0.3782, 0.2046, 0.9142], ["O", 0.2924, 0.4642, 0.686], ["Nb", 0.8542, 0.3252, 0.8938], ["Nb", 0.4925, 0.6742, 0.9345], ["O", 0.7126, 0.1885, 0.9169], ["O", 0.6693, 0.8194, 0.6394], ["O", 0.3376, 0.5326, 0.9131]]}, "definitions": "The barrier for holes is the channel's valence edge less the insulator's, and that for electrons is the insulator's conduction edge less the channel's. By our own rule, the glass's valence edge passes over one filled level for every 20 anions, which in oxides usually puts it 0.2 to 0.7 eV under the highest, and with nitrogen can put it further. Its conduction edge passes over up to as many empty levels that are spread over fewer than ten atoms.", "run_times": ["r²SCAN and HSE06 on the channel's crystal (4 atoms): 11 s on 16 vCPUs (Intel Xeon).", "melt, quench and vibrations of the glass with PET-MAD, 6 runs (104 atoms): 1,866 to 2,511 s each on 4 vCPUs (AMD EPYC).", "r²SCAN relaxation of the glass in the DFT code, 6 runs (104 atoms): 157 to 691 s each on 16 vCPUs (AMD EPYC, Intel Xeon).", "levels of the glass in the DFT code, once with HSE06 and twice with dielectric-dependent PBE0, 6 runs (104 atoms): 271 to 419 s each on 16 vCPUs (AMD EPYC, Intel Xeon).", "melt and quench of the insulator on the channel with PET-MAD, 10 runs (288 atoms): 889 to 1,727 s each on 16 vCPUs (AMD EPYC, Intel Xeon).", "r²SCAN relaxation of the stack in the DFT code, 10 runs (378 atoms): 453 to 1,367 s each on 16 vCPUs (AMD EPYC, Intel Xeon)."]}